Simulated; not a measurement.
{"material": "amorphous Si₆₆Ba₁₈Al₁₆ oxynitride with 59% N", "nominal_atomic_percent": {"Al": 6.83, "Ba": 7.68, "N": 33.83, "O": 23.51, "Si": 28.16}, "how_its_cells_were_made": "The learned potential PET-MAD-S 1.6 cooled 6 melts of about 102 atoms (starting temperature 3900 to 4300 K) at 85 to 95 K/ps, with its pressure corrected to DFT's, to 45% of their starting temperature, and then to 300 K in a few ps. VASP, in r²SCAN+rVV10 without spin, then relaxed each glass's atoms and volume at 0 K. Springs kept the hot anions from pairing. So fast a quench leaves more disorder than a real glass has, and the composition may really crystallise or unmix.", "cell": "Number 2 of 6. One cell's values scatter about the glass's.", "atoms_in_the_cell": {"Al": 7, "Ba": 8, "N": 35, "O": 24, "Si": 29}, "structure": {"method": "A learned potential's quench, last relaxed in r²SCAN+rVV10 by our DFT code.", "cubic_cell_side_angstrom": 11.196, "positions_angstrom": {"Al": [[1.29, 6.07, 10.08], [8.48, 2.31, 10.51], [9.0, 11.08, 10.97], [1.74, 9.14, 1.96], [8.95, 5.56, 10.14], [9.57, 5.55, 3.76], [4.32, 6.53, 5.97]], "Ba": [[2.89, 2.97, 0.35], [5.81, 10.6, 4.43], [10.75, 3.18, 1.61], [0.67, 7.38, 6.35], [0.58, 0.08, 8.72], [2.74, 3.63, 7.44], [7.02, 8.47, 9.09], [5.18, 6.42, 0.76]], "N": [[6.98, 8.16, 1.29], [3.36, 7.6, 7.24], [0.85, 3.82, 5.46], [2.0, 9.92, 6.14], [2.73, 10.11, 0.69], [7.14, 5.48, 10.34], [8.83, 11.12, 6.6], [6.21, 6.56, 5.66], [7.28, 4.79, 7.44], [10.0, 9.04, 8.04], [0.14, 2.49, 7.9], [0.8, 9.93, 3.4], [4.65, 4.57, 5.66], [7.21, 3.62, 5.3], [4.5, 10.32, 6.57], [9.57, 7.4, 10.73], [7.18, 10.47, 10.95], [9.49, 0.16, 3.71], [4.01, 8.21, 4.75], [2.74, 0.74, 4.71], [0.3, 5.56, 3.21], [2.44, 7.45, 2.37], [5.13, 6.09, 8.4], [9.54, 8.85, 2.3], [8.92, 1.32, 0.98], [9.11, 0.85, 9.43], [8.97, 6.4, 5.44], [2.47, 6.05, 4.89], [2.97, 3.64, 3.54], [4.31, 8.52, 9.78], [9.28, 6.44, 8.44], [9.63, 4.22, 6.85], [9.61, 3.79, 10.19], [4.57, 0.15, 10.65], [3.96, 1.32, 2.2]], "O": [[0.84, 4.66, 9.21], [0.47, 7.98, 1.18], [5.13, 10.05, 1.72], [1.2, 5.57, 0.62], [8.78, 4.0, 3.26], [6.68, 2.01, 10.39], [7.44, 10.65, 2.36], [9.58, 2.26, 5.62], [7.48, 8.31, 3.97], [10.02, 9.19, 5.15], [1.37, 1.83, 2.5], [5.84, 3.88, 3.13], [7.68, 2.14, 7.53], [10.33, 9.94, 11.15], [0.15, 0.42, 5.53], [4.45, 5.95, 3.22], [2.99, 6.21, 9.82], [6.68, 0.03, 8.54], [0.76, 2.35, 10.48], [7.4, 1.78, 3.31], [2.85, 1.16, 7.57], [7.77, 8.64, 6.47], [0.61, 7.45, 9.21], [8.66, 6.39, 2.54]], "Si": [[8.4, 0.77, 2.48], [8.26, 3.26, 6.57], [4.47, 4.44, 3.93], [2.75, 1.85, 3.31], [3.52, 8.99, 6.2], [8.15, 0.68, 8.06], [3.18, 0.15, 6.4], [10.27, 9.79, 3.55], [3.75, 9.83, 10.54], [1.39, 10.81, 4.78], [8.89, 5.67, 7.03], [6.25, 0.46, 10.12], [6.47, 5.31, 8.87], [1.06, 6.52, 1.94], [3.28, 7.05, 3.78], [9.22, 9.44, 6.62], [7.33, 3.36, 3.66], [6.68, 9.78, 1.21], [9.75, 0.67, 5.33], [10.9, 3.2, 6.46], [10.15, 8.51, 0.69], [11.12, 3.29, 9.4], [4.06, 0.02, 1.22], [1.6, 4.71, 4.28], [6.28, 4.9, 5.98], [8.1, 7.89, 2.49], [3.88, 7.16, 8.81], [10.19, 7.72, 9.1], [7.58, 7.43, 5.34]]}}, "density": {"method": "The volume that VASP's r²SCAN+rVV10 gave after the learned potential's quench.", "known_error": "It was 4% from the measured density (root mean square) in 45 oxide glasses and dense films.", "g_per_cm3": 3.52}, "thermal_conductivity": {"method": "Calculated by the harmonic theory of Allen and Feldman, in r²SCAN+rVV10 without spin, by our plane-wave PAW DFT code. That relaxed the cell's atoms again at its volume, to 0.003 eV/Å, and found its force constants by perturbation theory, at 500 eV and Γ. They were interpolated to 4×4×4 wavevectors, with the long-ranged forces of the Born charges. A mode's diffusivity sums its couplings to the others by the heat flux, and we gave that sum's delta function a Gaussian's standard deviation of 1.5 meV, which is four spacings of the lower half of the modes. The modes have Bose–Einstein statistics, and the structure is frozen at every temperature. Anharmonicity, the long free paths of sound waves, any electrons' heat and a film's interfaces are left out.", "known_error": "It usually reads low, and it failed its check on films. For about 55 bulk oxide glasses at room temperature, it gave a median 0.8 of the measured value, and 0.65 to 1.1 for eight in ten. About a quarter of those were measured as diffusivities, which we multiplied by our own heat capacities. For 19 oxide and nitride films the median was 0.8 too, but that range was 0.5 to 1.6, and it predicted the changes between one laboratory's films no better than assuming none. In–Zn and In–Ga–Zn oxides read 0.45 to 0.75, and no oxide of Hf or Zr could be checked. Other temperatures are nearly unchecked, and the cold values can be much lower still, as Si₃N₄'s was at 100 K.", "at_300_k_w_per_m_k": 0.812, "along_x_y_and_z_at_300_k_w_per_m_k": [0.757, 0.839, 0.841], "by_temperature_w_per_m_k": {"100 K": 0.346, "150 K": 0.519, "200 K": 0.648, "250 K": 0.742, "300 K": 0.812, "400 K": 0.906, "500 K": 0.962, "600 K": 0.998}}, "dielectric_response": {"method": "Perturbation theory in r²SCAN+rVV10 by our DFT code, on a shifted 2×2×2 mesh, with the ions' part from the harmonic modes at Γ. One soft mode can dominate that part in a cell.", "known_error": "These weren't themselves checked against measurements. In 356 oxide cells both constants were a median 2% above those of a method in VASP, whose static constant erred by about 25% against measured oxides. That one was 1.6 to 1.8 times too high for five of nine films with much La or Zr, and only 0.4 to 0.6 of the four highest measured constants, those of Nb₂O₅, SrTa₂O₆, LaLuO₃ and a bismuth borate.", "electronic_dielectric_constant": 3.48, "static_dielectric_constant": 11.1, "mean_born_charges_e": {"Al": 2.72, "Ba": 2.67, "N": -2.3, "O": -2.01, "Si": 3.05}}, "run_times": ["r²SCAN+rVV10 relaxation, perturbation theory with a field and Allen–Feldman sums in our DFT code (103 atoms): 453 s on 16 vCPUs (AMD EPYC)."]}